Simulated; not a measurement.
{"formula": "AgMgF3", "space_group": "Pnma", "property": "dielectric response", "method": {"name": "r²SCAN perturbation theory, at 0 K", "program": "dft", "known_error": "In our tests against measurements, in r²SCAN, electronic permittivities under 5, in transition metals' compounds, were typically 10% off (4 crystals), and static ones under 20 were 4% off (85, mostly measured at room temperature)."}, "notes": ["The indices and the reflectance, at normal incidence, hold well below the gap and above the vibrations, and the polarisability is by Clausius and Mossotti's relation. A single permittivity is a mean over directions, and the single index and the reflectance follow from the mean electronic permittivity. The principal indices are listed lowest first, and the birefringence is their spread.", "Tensors have x along a and y in the plane of a and b, and a Born tensor is that of the atom at its site's listed position, with a row for each direction of the field. An element's sites are numbered in the structure's order.", "The listed frequencies are harmonic, at Γ and transverse, with each degenerate set given once. Stability away from Γ wasn't calculated.", "The remaining notes are on the crystal's structure and ground state.", "r²SCAN puts Cu's and Ag's filled d levels too high, so such a compound's gap is typically 1 to 2 eV too narrow, and can close."], "caution": "Some of these results are doubtful; see the notes after them.", "values": {"static_permittivity": 8.44, "electronic_permittivity": 2.58, "ionic_permittivity": 5.86, "refractive_index": 1.61, "principal_refractive_indices": [1.605, 1.606, 1.607], "birefringence": 0.003, "reflectance_below_the_gap": 0.054, "electronic_polarisability_Å3_per_formula_unit": 4.9, "static_permittivity_tensor": [[9.56, 0, 0], [0, 8.57, 0], [0, 0, 7.17]], "electronic_permittivity_tensor": [[2.58, 0, 0], [0, 2.58, 0], [0, 0, 2.58]], "born_charges_e": [{"site": "Ag", "mean": 1.41, "tensor": [[1.4, 0, -0.03], [0, 1.37, 0], [-0.05, 0, 1.47]]}, {"site": "Mg", "mean": 2.08, "tensor": [[2.07, -0.02, -0.03], [-0.01, 2.08, -0.06], [0.01, 0.04, 2.08]]}, {"site": "F1", "mean": -1.15, "tensor": [[-1.1, 0, 0.04], [0, -1.16, 0], [0.03, 0, -1.2]]}, {"site": "F2", "mean": -1.17, "tensor": [[-1.18, 0.01, 0.01], [0.01, -1.14, 0.01], [-0.01, 0.02, -1.18]]}], "infrared_active_frequencies_cm-1": [70, 83, 105, 106, 122, 136, 161, 180, 191, 230, 236, 243, 257, 265, 270, 286, 387, 389, 398, 406, 461, 482, 485, 489, 494], "permittivity_that_each_adds": [0.02, 0.31, 0.77, 1.06, 0.33, 0.58, 0.03, 0.01, 0.0, 0.03, 0.01, 0.0, 0.01, 0.69, 0.68, 0.7, 0.03, 0.03, 0.0, 0.0, 0.0, 0.01, 0.2, 0.18, 0.17], "other_optical_frequencies_cm-1": [24, 39, 54, 61, 76, 76, 77, 88, 100, 104, 127, 161, 182, 182, 183, 200, 200, 236, 253, 273, 278, 295, 317, 365, 366, 367, 383, 440, 477, 485, 491, 499], "highest_polar_longitudinal_frequency_cm-1": 565}, "structure": {"cell": {"a": 5.539, "b": 7.773, "c": 5.53}, "sites": [["Ag", "4c", 0.015, 0.25, 0.5044], ["Mg", "4a", 0, 0, 0], ["F", "4c", 0.4925, 0.25, 0.4299], ["F", "8d", 0.2307, 0.5364, 0.2694]], "relaxed_in": "r²SCAN", "starting_structure": "a calculated one from the Alexandria database"}, "ground_state": {"method": "r²SCAN", "program": "dft", "energy_above_hull_meV_per_atom": 0, "magnetic_order": "none"}, "notes_on_the_results": {"notes": ["Of the 5.86 that the ions add to the mean permittivity, 1.06 comes from the vibration at 106 cm⁻¹ (kinetic energy 45% Ag, 43% F and 12% Mg), 0.77 from that at 105 cm⁻¹ (62% F, 23% Ag and 15% Mg) and 0.70 from that at 286 cm⁻¹ (64% F and 36% Mg). The lowest vibration that adds 0.1 or more is at 83 cm⁻¹ (88% Ag), and adds 0.31. The polar vibrations' mean frequency, weighted by what each adds and taken over inverse squares, is 140 cm⁻¹.", "The lowest optical vibration's kinetic energy is 61% F and 39% Ag, and the highest one's 100% F.", "The lowest vibration at Γ, at 24 cm⁻¹, is too near zero to tell whether the crystal would distort.", "The structure's symmetry forbids piezoelectricity."]}, "run_times": {"this_property": ["r²SCAN DFPT Γ-point phonons, permittivity and Born charges with their ground state (20 atoms, 72 k-points, further k-points of its own for the field's response): 93 s on 16 vCPUs (Intel Xeon)."]}}